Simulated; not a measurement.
{"step": "Ti(CH3)2Cp2* → Ti(CH3)2(Cp)* + (Cp)*", "covered_by": "Cl*, 16 in the cell, or 8.8 a nm²", "abbreviations": {"Cp": "cyclopentadienyl, C5H5"}, "face": "C54-TiSi₂(111)", "about": "Part of a network of reactions for the thermal atomic layer deposition of TiSi2 on itself. The slab was cut from the crystal at rev-vdW-DF2's lattice (a = 4.805, b = 8.267, c = 8.541 Å), and is 6.9 Å thick, with its lowest 42% of atoms held and Si outermost. In rev-vdW-DF2 it had the lowest surface energy of 26 endings of 9 low-index faces that aren't polar, each in its smallest cell, at chemical potentials midway between those of the film's equilibria with its two neighbouring solids. In rev-vdW-DF2's tests of this slab with Cl, CO and an adatom, a finer k-mesh than the energies' moved an energy of adsorption by up to 0.01 eV (1.1%), a wider cell (where the site was the same) by 0.006 eV (0.5%), and more held layers by 0.04 eV (3.5%), where the percentages are of those energies' mean size. The film is taken to be this form of the crystal, though it may grow in another, or be amorphous.", "method": "Plane-wave PAW DFT in our DFT code. rev-vdW-DF2 made the structures and vibrations, from starts that learned potentials proposed, and r²SCAN+rVV10, optB88-vdW and RPBE are single points on those structures. optB88-vdW is close kin to rev-vdW-DF2, so their agreement shows little. RPBE has no dispersion, so it binds large fragments too weakly, to the slab and to each other. A star marks what is adsorbed. Energies are electronic, with no zero-point energy unless they say so. PET-MAD ran with D3 dispersion. The slab is Ti32Si64, with its lowest 40 atoms held, in a cell of 1.82 nm² by 27.5 Å, with a dipole correction. Its k-mesh is 2×2 shifted for structures and 2×2 shifted for energies, which are extrapolated from a Gaussian smearing of 0.2 eV. Each energy had a search for lower electronic states. rev-vdW-DF2's also tested for a magnet, and the other methods have spin only where it found one. In a bond or a structure the slab's atoms are marked (s) and the layer's (l), and z is from the slab's highest atom under the layer alone. Atoms count as bonded within 1.22 times the sum of their covalent radii plus 0.1 Å, and hollows of different stacking aren't told apart. Wavenumbers are with the slab held still, so by the reduced mass the stretch of a bond to one of its atoms is too low, by up to about half where that atom is much the lighter. The layer is held still too, so the stretch of a heavy atom's bond to one of its light atoms can be several times too low. The layer's copies are spectators, and whatever the equation names is added to them. Every structure has that same count, which stay whole on the slab but are arranged anew, and its energy is taken against the layer alone, as its own search arranged it, which needn't be the lowest way. What is added can squeeze the spectators into the rest of a small cell, which can cost more than on a wide face at this coverage. Only a metal atom that is added, bare or in a complex, may bond to spectators, and not if one of its ligands is their like. Any other bond to one counts as another species, and so as another step. Whether such a layer would form, or last at a process's temperature, isn't tested here. Each reactant and product is at its lowest found, in a cell of its own with the whole layer. But Ti(CH3)2Cp2* was sought by landing the free molecule, so a lower form may lie behind a barrier. A path may pass through such a form, and the values still count from the given one.", "the_layer_alone_in_rev-vdW-DF2": {"copies_by_their_bonds": {"Cl to 1 Si": 6, "Cl to 1 Si and 1 Ti": 6, "Cl to 2 Ti": 2, "Cl to 1 Si and 2 Ti": 2}, "it_rebuilds_the_face": "It moves atoms of the slab by up to about 1.2 Å."}, "search": "The learned potential PET-MAD began 32 scans, tried tops in 128 further arrangements of the spectators, and refined the lowest. Another search began from a low pose of Ti(CH3)2Cp2* that DFT had relaxed. DFT tried only the lowest few paths, and a lower one may exist. Moves between sites, of the spectators too, are taken to be faster than the step.", "known_errors": ["Against 15 barriers of small molecules on Ru, Rh, Ir and NiAl, derived from measurements (three are those of functionals that match molecular beams, one of them RPBE), the mean absolute error was 0.41 eV (46% of the mean size) in rev-vdW-DF2, 0.50 (55%) in r²SCAN+rVV10, 0.35 (39%) in optB88-vdW and 0.16 (18%) in RPBE. On average rev-vdW-DF2 put the 7 from the gas 0.56 eV (77%) too low, the 5 splittings on the surface 0.29 eV (31%) too low and the 3 recombinations 0.28 eV (22%) too high. In rev-vdW-DF2, 29 differences between them of over 0.2 eV (0.87 on average) were 58% off, and 86% had the right sign. So rev-vdW-DF2 missed our pass mark (0.2 eV and 25%, with differences under 50% off and 85% right in sign). RPBE met it. Trends between faces are barely tested. No measured case had a halogen, a precursor or a large ligand, or was on Mo or a silicide.", "In all 26 whole reactions that were checked against tabulated enthalpies (of metal halides, carbonyls and RuO₄), all four methods put the way from the gaseous precursor to the film too far uphill, by a mean 1.6 to 1.9 eV a molecule (47% to 57% of the mean size). Their spread doesn't show this error, and how it's shared among the steps is unknown.", "That check is of clean faces. Among spectators only two values were checked, water's binding among O on Ru and CO's barrier to burning among O on Rh (with 0.44 of a layer, against the measured 0.5), and the mean absolute error was 0.18 eV (20% of the mean size) in rev-vdW-DF2, 0.33 (37%) in r²SCAN+rVV10, 0.18 (21%) in optB88-vdW and 0.27 (30%) in RPBE. These are too few for a pass.", "A lower arrangement may exist. A fragment that is no step's reactant has seldom had such a start.", "Of 161 random states and tops on covered faces, a search twice as long from another seed found one lower by over 0.1 eV for 29 (18%), by 1.12 eV at most, and only a higher one for 25. It found one for 1 of the 2 that had none.", "In 14 random cases with no spin in the narrower cells, VASP's r²SCAN+rVV10 gave the saddles' heights over their two ends within 0.008 eV of this program's on average (1.0% of their mean size), and 0.04 eV at worst."], "outcome": "On the lowest proposed path DFT couldn't converge this step's saddle, so the barrier is only an estimate, which may be too high or too low. The top is no stationary point: DFT relaxed it with its reacting coordinates held where PET-MAD's path was highest, and with springs on any other bond within the adsorbate that was about to part. ", "top_above_the_reactants_eV": {"clean": {"rev-vdW-DF2": 1.14, "r²SCAN+rVV10": 1.2, "optB88-vdW": 1.14, "RPBE": 1.54}}, "top_above_the_free_molecule_eV": {"clean": {"rev-vdW-DF2": 0.47, "r²SCAN+rVV10": 0.5, "optB88-vdW": 0.33, "RPBE": 1.91}}, "in_rev-vdW-DF2": {"apart": {"Ti(CH3)2Cp2*": "C to 1 Si"}, "at_the_top": {"bonds_to_the_slab_Å": {"C28–Si(s)": [2.04]}, "own_bonds_Å": {"Ti1–C2": 2.09, "Ti1–C6": 2.12, "Ti1–C10": 2.38, "Ti1–C12": 2.37, "C10–C12": 1.42, "Ti1–C14": 2.35, "C12–C14": 1.42, "Ti1–C16": 2.35, "C14–C16": 1.42, "Ti1–C18": 2.37, "C10–C18": 1.42, "C16–C18": 1.42, "Ti1–C20": 2.66, "C20–C22": 1.39, "C22–C24": 1.43, "C24–C26": 1.38, "C20–C28": 1.49, "C26–C28": 1.46}, "bader_charge_e": 0.19, "bader_charges_e": {"Ti1": 1.75, "C2": -0.39, "C6": -0.38, "C10": -0.12, "C12": -0.11, "C14": -0.12, "C16": -0.14, "C18": -0.14, "C20": -0.21, "C22": -0.03, "C24": -0.03, "C26": -0.03, "C28": -0.49}, "work_function_eV": {"the_layer_alone": 5.46, "with_it": 4.55}, "wavenumbers_cm-1": "21 45 52 71 82 84 110 120 127 159 162 194 209 219 223 235 265 284 294 310 370 445 489 534 561 565 574 591 596 603 622 725 755 807 811 819 824 831 832 834 884 894 904 912 915 978 988 1011 1016 1046 1059 1062 1071 1101 1103 1124 1131 1209 1255 1276 1354 1364 1371 1373 1375 1381 1388 1393 1433 1434 1491 2898 2905 2967 2995 3005 3027 3041 3080 3106 3116 3128 3132 3140 3146 3155 3166", "to_the_nearest_spectators_Å": ["Ti1–Cl(l) 2.59", "H29–Cl(l) 2.69", "H7–Cl(l) 2.80"]}}, "notes": ["Ti(CH3)2Cp2* is bound differently on the clean face (no bond to the slab), so the two faces' values are of unlike states.", "In RPBE the reactant lies above the free molecule at this structure, so barriers and rates from that state mean little there."], "notes_on_the_results": {"doubts": ["Ti(CH3)2Cp2*, with the layer, moves an atom of the slab by about 1.77 Å, so it doesn't simply lie on the face as that was cut.", "The top, with the layer, moves an atom of the slab by about 1.27 Å, so it doesn't simply lie on the face as that was cut."]}, "run_times": ["a search for a fragment's layers with the learned potential PET-MAD (128 atoms): 3,250 s on 16 vCPUs (AMD EPYC).", "anneals by molecular dynamics, and relaxations with a learned potential, and not DFT (112 atoms): 88 s on one shared H100.", "relaxations with a learned potential, and not DFT (112 atoms): 1 s on one shared H100.", "rev-vdW-DF2 relaxation of a slab in our DFT code, 5 runs (112 atoms): 82 to 275 s each on 16 vCPUs (AMD EPYC, Intel Xeon).", "rev-vdW-DF2 single point on a slab in our DFT code, with a search for lower electronic states, 4 runs (112 to 141 atoms): 35 to 310 s each on 16 vCPUs (AMD EPYC, Intel Xeon).", "a search for a fragment's poses with the learned potential PET-MAD (125 atoms): 930 s on 16 vCPUs (AMD EPYC).", "a search for a step's saddles with the learned potential PET-MAD, 3 runs (125 to 141 atoms): 2,560 to 5,883 s each on 16 vCPUs (AMD EPYC, Intel Xeon).", "a search for a fragment's poses among spectators with the learned potential PET-MAD (141 atoms): 1,213 s on 16 vCPUs (Intel Xeon).", "rev-vdW-DF2 search for a saddle and its ends in our DFT code, with the learned potential PET-MAD choosing the steps, 2 runs (141 atoms): 2,925 to 5,955 s each on 16 vCPUs (AMD EPYC, Intel Xeon).", "r²SCAN+rVV10 single point on a slab in our DFT code, with a search for lower electronic states, 2 runs (112 to 141 atoms): 102 to 140 s each on 16 vCPUs (AMD EPYC).", "optB88-vdW single point on a slab in our DFT code, with a search for lower electronic states, 2 runs (112 to 141 atoms): 84 to 110 s each on 16 vCPUs (Intel Xeon).", "RPBE single point on a slab in our DFT code, with a search for lower electronic states, 2 runs (112 to 141 atoms): 30 to 68 s each on 16 vCPUs (AMD EPYC, Intel Xeon).", "rev-vdW-DF2 force constants of an adsorbate by finite differences in our DFT code, 5 runs (141 atoms): 840 to 1,287 s each on 16 vCPUs (AMD EPYC)."]}